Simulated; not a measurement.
{"formula": "AgCdCl6", "space_group": "P-1", "property": "magnetic ground state among collinear orders", "method": {"name": "r²SCAN+rVV10", "program": "dft", "known_error": "On insulators without a U in our tests, it told rightly whether a magnet has a net moment or is an antiferromagnet in 124 of 135, missed measured ordered moments by 0.4 μB on average, and gave an order to 9 of 22 that really have none. Its competing phases and elements may have used any of our builds. Put on one zero, their energies agreed within 0.13 meV per atom in nine of ten, but about one magnetic run in fifty ended in another state."}, "notes": ["The moments are spins alone, and a site's is that within a sphere whose radius is about 0.4 of its atom's shortest bond.", "A label such as Cl1 counts that element's sites, in the structure's order.", "Without a U, the gap in r²SCAN+rVV10 of a compound with moments on an open d shell can be several times too narrow."], "caution": "Some of these results are doubtful; see the notes after them.", "values": {"magnetic_order": "antiferromagnetic", "kind_of_order_is_decided_in_this_method": true, "net_moment_μB_per_formula_unit": 0.0, "site_moments_μB": {"Ag": [0.38, -0.38], "Cl1": [0.12, -0.12], "Cl2": [0.13, -0.13]}, "list_of_orders": [{"order": "the ground state's order (spins opposed in all of the Ag–Ag pairs at 3.89 Å, none at 6.52 Å and none at 8.79 Å)", "energy_meV_per_magnetic_atom": -4.8}, {"order": "spins opposed in all of the Ag–Ag pairs at 3.89 Å, none at 6.52 Å and all at 8.79 Å", "energy_meV_per_magnetic_atom": -4.1}, {"order": "spins opposed in none of the Ag–Ag pairs at 3.89 Å, all at 6.52 Å and none at 8.79 Å", "energy_meV_per_magnetic_atom": -3.7}, {"order": "spins opposed in none of the Ag–Ag pairs at 3.89 Å, all at 6.52 Å and all at 8.79 Å", "energy_meV_per_magnetic_atom": -3.5}, {"order": "parallel spins", "energy_meV_per_magnetic_atom": 0}]}, "structure": {"cell": {"a": 3.887, "b": 6.517, "c": 8.807, "alpha": 103.73, "beta": 90.56, "gamma": 93.42}, "sites": [["Ag", "1a", 0, 0, 0], ["Cd", "1e", 0.5, 0.5, 0], ["Cl", "2i", 0.0033, 0.6316, 0.8389], ["Cl", "2i", 0.4143, 0.1204, 0.8248], ["Cl", "2i", 0.4543, 0.3569, 0.5199]], "relaxed_in": "r²SCAN+rVV10", "starting_structure": "a calculated one from the Alexandria database"}, "ground_state": {"method": "r²SCAN+rVV10", "program": "dft", "energy_above_hull_meV_per_atom": 36}, "notes_on_the_results": {"notes": ["By their coarse meshes of k-points, the list's energies can be several meV off.", "Spins are opposed in all of the Ag–Ag pairs at 3.89 Å. The spins form alternating (100) layers, 3.9 Å apart.", "This is the lowest state found from nine collinear starts. The list's distances and energies, per Ag, are from rougher runs with fewer k-points, on the structure relaxed from parallel spins. With the two compared states relaxed and with the full k-points, this state lies 4.9 meV per Ag below parallel spins. The list leaves out further states, from −1.0 up."]}}